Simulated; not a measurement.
{"formula": "MnC2O4·3H2O", "space_group": "Pcca", "property": "band gap", "method": {"name": "HSE06, without phonons or spin–orbit coupling", "program": "dft"}, "notes": ["Excitations within a partly filled d shell can absorb light far below this gap.", "Coordinates of k are in the reciprocal axes of the conventional cell.", "The remaining notes are on the crystal's structure and ground state.", "r²SCAN+U+rVV10 can choose the wrong magnetic order, or give one to a crystal that really has none."], "values": {"band_gap_eV": 4.27, "gap_type": "direct", "valence_top_at": "zone-boundary point k = (0, 0.5, 0)", "conduction_bottom_at": "zone-boundary point k = (0, 0.5, 0)", "least_direct_gap_eV": 4.27, "sizes_of_the_largest_moments_within_atomic_spheres_μB": {"Mn": 4.27}}, "structure": {"cell": {"a": 9.604, "b": 6.476, "c": 10.286}, "sites": [["Mn", "4d", 0.25, 0, 0.1509], ["H", "8f", 0.0282, 0.416, 0.1806], ["H", "8f", 0.1206, 0.318, 0.7893], ["H", "8f", 0.2439, 0.2279, 0.8779], ["C", "8f", 0.0181, 0.1082, 0.4732], ["O", "4c", 0, 0.512, 0.25], ["O", "8f", 0.0688, 0.1876, 0.1031], ["O", "8f", 0.1305, 0.1881, 0.5095], ["O", "8f", 0.1805, 0.1962, 0.8066]], "relaxed_in": "r²SCAN+U+rVV10 (U = 1.7 eV on Mn)", "starting_structure": "a measured one from the Crystallography Open Database"}, "ground_state": {"method": "r²SCAN+U+rVV10", "program": "dft", "energy_above_hull_meV_per_atom": 43, "band_gap_eV": 3.03, "magnetic_order": "antiferromagnetic"}, "notes_on_the_results": {"notes": ["The remaining notes are on the crystal's structure and ground state.", "Its volume ends 6% smaller than in the measured structure from which it began. The calculation leaves out thermal and zero-point expansion."], "on_the_method": {"known_error": "We have no test on such salts of divalent manganese, and in our tests on ten ionic halides without moments, to which it gave 4 to 6 eV, HSE06 was 1.1 to 2.6 eV narrower than the measured band gap."}}, "run_times": {"this_property": ["HSE06 single point with band energies (64 atoms, 12 k-points, bands at 6 k-points, spin-polarised): 1.7 min on 16 vCPUs (AMD EPYC)."]}}